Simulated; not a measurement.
{"formula": "Ba2SrWO6", "space_group": "C2/m", "property": "point defect", "of": {"defect": "La on Ba's site"}, "method": {"name": "HSE06 supercell at one k-point, with the atoms held where r²SCAN left them after a search in PBEsol, and corrected for its size", "program": "VASP 6.6.1, with our DFT code for the band gap and the permittivities, and pydefect 0.10.1 for the correction"}, "notes": ["Charges from +1 to −1 were calculated, in a supercell of 60 atoms whose images lie 10.4 Å apart. There, at one mean-value k-point, away from Γ, VASP relaxed ten defect structures with PBEsol, and then, with r²SCAN, the best at each charge that the defect held. A relaxation stops, often at its first step in the second functional, once it is predicted to gain under 4 meV more in the first or 8 meV in the second, and that gain is counted. One that runs out of steps may have up to 50 meV left. The size correction (after Kumagai and Oba) uses a static permittivity of 19 to 31 by axis.", "Only the nearest neighbours are listed, so longer bonds may be left out.", "In such a compound of W, HSE06's gap may be too wide as well as too narrow, and the levels' depths err with it.", "The remaining notes are on the crystal's structure and ground state.", "In a wide-gap oxide of Ti, V, Nb, Ta, Mo or W, the gap in r²SCAN is typically 0 to 15% below the measured edge of absorption, by our tests."], "caution": "Some of these results are doubtful; see the notes after them.", "structure": {"cell": {"a": 10.444, "b": 6.036, "c": 6.138, "beta": 125.03}, "sites": [["Ba", "4i", 0.2477, 0, 0.7409], ["Sr", "2a", 0, 0, 0], ["W", "2d", 0, 0.5, 0.5], ["O", "4i", 0.2815, 0, 0.2089], ["O", "8j", 0.0404, 0.2749, 0.3233]], "relaxed_in": "r²SCAN", "starting_structure": "a calculated one from the Materials Project"}, "values": {"host_band_gap_eV": 4.3, "stable_charges": [1, 0], "further_charges_may_be_stable": true, "transition_levels": [{"charges": "+1/0", "above_valence_band_eV": 3.98, "below_conduction_band_eV": 0.32}]}, "ground_state": {"method": "r²SCAN", "program": "our DFT code", "energy_above_hull_meV_per_atom": 0, "magnetic_order": "none"}, "notes_on_the_results": {"notes": ["VASP then ran HSE06 on two of the defect's structures and on the perfect cell, with the atoms held. Those are the states that were stable in r²SCAN or might become so, with any other spin that lay lowest in PBEsol but that neither of the two could hold, and the hybrid hasn't tested any other charge. The valence-band top is the perfect cell's highest level, moved by r²SCAN's step from its k-point to the true top, and the gap of 4.3 eV is HSE06's by our DFT code. These values leave out spin–orbit coupling, which narrows the ground state's gap by 0.02 eV.", "As the Fermi level rises through the gap, the defect's charge goes from +1 to 0. (+1/0) lies 3.98 eV above the valence-band top and 0.32 eV below the conduction-band bottom. No negative state was found to be stable in the gap (but no starting structure put a second electron into the first one's distortion).", "Counting from the valence-band top, the study from r²SCAN's energies, in the same gap, has (+1/0) at 3.68 eV. That study's energy at a charge of 0 isn't plain r²SCAN's, whose self-interaction tends to spread a carrier. The trapped electron's energy is taken from its orbital, as calculated in the same structure without that carrier.", "At a charge of +1, it has 9 O at 2.42 to 3.39 Å, where Ba had 9 O at 2.69 to 3.26 Å. At a charge of 0, with one unpaired electron and 82% of the atoms' spin on one W, it has 7 O at 2.42 to 3.45 Å, where Ba had 9 O at 2.69 to 3.26 Å (of which 2 O are now 3.28 to 3.48 Å away).", "With self-interaction taken out, the study in r²SCAN traps an electron 0.62 eV from the conduction-band bottom, at a charge of 0. Methods can differ by half an eV or more on such a carrier, even on one structure.", "Where La has a partly filled d or f shell, its levels are less sure, since its structures and spins come from semilocal functionals, and a hybrid too can misplace such a shell. At a charge of −1 the extra electrons spread widely from each of the search's usual starting structures that settled in PBEsol, whose conduction band lies too low. So four distorted starting structures were relaxed again at a k-point where that band lies 0.05 eV higher. None gave a settled structure with those electrons localised in the gap. A DX centre isn't ruled out."], "on_the_method": {"known_error": "Twenty donors' levels were 0.13 eV from measured ones on average, but the eight deeper than 0.1 eV were 0.3 off and the worst 1.2."}}, "run_times": {"this_property": ["Our DFT code, r²SCAN single point (10 atoms, 4×4×4 k-mesh): 9 s on 4 vCPUs (AMD EPYC).", "Our DFT code, HSE06 single point with band energies (10 atoms, 3×3×3 k-mesh, bands at 5 k-points): 32 s on 16 vCPUs (AMD EPYC).", "Our DFT code, r²SCAN single point with band energies (10 atoms, 5×5×5 k-mesh, bands at 4 k-points): 13 s on 4 vCPUs (AMD EPYC).", "Our DFT code, r²SCAN DFPT Γ-point phonons, permittivity and Born charges with their ground state (10 atoms, 4×4×4 k-mesh, further k-points of its own for the field's response): 24 s on 16 vCPUs (AMD EPYC).", "pydefect, finite-size charge corrections, 19 runs: 2 to 3 s each on 4 vCPUs, summing to 39 s.", "Its runs, timed or not, include those on the perfect crystal, and the semilocal search for the defect's structures."]}}